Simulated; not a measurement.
{"formula": "Ca3Zn2Sb4", "space_group": "C2/m", "property": "optical response and colour of a metal", "method": {"name": "r²SCAN+rVV10", "program": "dft", "known_error": "In our tests on 21 metals, its reflectance near 633 nm missed the measured one by 4 percentage points in the median, but by 19 to 28 in copper, TiN and AuAl₂, and in an earlier test by 38 in VN."}, "notes": ["The spectrum is that of independent particles, without local fields or spin–orbit coupling. The free electrons' damping isn't calculated, but taken as 0.1 eV. The transitions between bands are smeared by 0.1 eV, and their lifetimes, which would smooth peaks and dips, are left out.", "A reflectance is a flat surface's at normal incidence, and the colour is that of its mirror reflection in daylight. They and ε are means over polarisations. The film is free-standing and has that mean ε, and the sunlight is AM1.5G. The sphere is far smaller than the wavelength, and a value for a range is a mean over photon energy.", "The lowest plasmon is taken as the first energy at which ε₁ rises through zero with an ε₂ under 2, or under 5 if that zero is sharp. The strongest peak of energy loss can lie far higher. Over 8 eV ε₁ often grazes zero, so the plasmon can be many eV wide, and another zero could have counted. Its energy hasn't been tested against measurement."], "values": {"unscreened_plasma_energy_of_free_electrons_eV": 1.81, "least_unscreened_plasma_energy_over_polarisations_eV": 0.87, "polarisation_of_plasmon_and_onset": "in the direction in which the crystal conducts best", "lowest_plasmon_eV": 13.72, "interband_onset_eV": null, "reflectance_percent": {"450 nm": 47, "550 nm": 44, "633 nm": 40, "650 nm": 39}, "permittivity_at_633_nm": {"ε1": 18, "ε2": 6.1}, "interband_ε2": {"0.5 eV": 5.4, "0.75 eV": 2.7, "1 eV": 2.6, "1.25 eV": 2.7, "1.5 eV": 3.5, "2 eV": 6.7, "3 eV": 21, "5 eV": 7.3}, "colour_CIELAB": {"L*": 72, "a*": -1, "b*": -4, "C*": 4}, "sunlight_absorbed_by_an_opaque_piece_percent": 62, "daylight_through_a_10_nm_film_percent": 29, "width_of_hyperbolic_range_eV": 0.29, "absorption_of_a_small_sphere_in_water_um2_per_um3": {"400 to 700 nm": 6.3, "700 to 1350 nm": 1.9}, "mean_interband_ε2_from_800_to_2500_nm": 3.0}, "structure": {"cell": {"a": 16.344, "b": 4.442, "c": 7.147, "beta": 113.07}, "sites": [["Ca", "2a", 0, 0, 0], ["Ca", "4i", 0.1389, 0, 0.592], ["Zn", "4i", 0.3279, 0, 0.0231], ["Sb", "4i", 0.209, 0, 0.2153], ["Sb", "4i", 0.5008, 0, 0.6988]], "relaxed_in": "r²SCAN+rVV10", "starting_structure": "a calculated one from the Alexandria database"}, "ground_state": {"method": "r²SCAN+rVV10", "program": "dft", "energy_above_hull_meV_per_atom": 22, "magnetic_order": "none"}, "notes_on_the_results": {"notes": ["The free electrons' plasma energy is 1.81 eV (2.3 along c, 1.9 along b and 0.9 perpendicular to the bc plane). The plasmon is given for light polarised in the direction in which the crystal conducts best. That polarisation's ε₁ first rises through zero at 0.75 eV, but with an ε₂ of 5.0 that is too damped to count as a plasmon. With such a loss a zero counts only if its width is under a fifth of its energy, and this one's width is 0.26 eV, which depends on the assumed damping. The lowest zero that is sharp, or has little loss, is the plasmon at 13.72 eV.", "Up to 8 eV, the mean ε₂ of the transitions between bands has a local peak of 22 at 3.2 eV. For light polarised in the direction in which the crystal conducts best, the ε₂ of the transitions between bands is already over 1 at 0.3 eV, the lowest energy that is looked at, so no onset is given. A clear window, in which it stays under 1 just above the plasmon, is looked for only where the plasmon lies under 5 eV.", "At 633 nm, depending on the polarisation, the reflectance runs from 37 to 43%, a contrast of 6 points.", "Between 0.5 and 5 eV, a small sphere of it in water absorbs with its most prominent peak at 0.62 eV, where its cross-section for each volume is 7.8 μm² per μm³ and ε is −2.1 + 4.0i for the polarisation that absorbs most. By 5 eV that cross-section has risen further, to 73. The sphere's plasmon needs ε₁ near −3.5 and a small ε₂.", "From 0.31 eV to 0.60 eV the crystal is hyperbolic: ε₁ is negative for one polarisation and positive for another, and in both larger in size than ε₂. The loss matters least at 0.44 eV, where ε is −26 + 17i along c and 9.7 + 4.5i perpendicular to the bc plane. Its lower end is set by the positive ε₁, and just beyond it ε is 7.6 + 7.8i perpendicular to the bc plane. Its upper end is set by the negative ε₁, and just beyond it ε is −7.1 + 7.4i along c."]}, "run_times": {"this_property": ["r²SCAN+rVV10 single point with independent-particle optics (9 atoms, 240 k-points, 60-point k-mesh for the optics, 139 bands, k·p interpolation between the k-points): 37 s on 16 vCPUs (AMD EPYC)."]}}